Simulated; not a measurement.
{"property": "core-level binding energies and their shifts (XPS)", "surface": "fluorinated monoclinic HfO₂(-111), with 18.3 F per nm²", "species": "F2 (fluorine), after a reaction on the surface. It is split into 2 × F (bonded to the surface's Hf). Within the adsorbate 1 F–F bond opened. Within the slab 5 Hf–O and 1 Hf–F bonds opened and 1 O–O and 1 Hf–F bonds formed.", "structure_from": "r²SCAN+rVV10 in our DFT code relaxed it, after a search with a learned potential. That search was for the whole adsorbate and met this product on the way, so other products may lie lower, and the barrier to it wasn't calculated. In that functional it lies at -3.20 eV from the clean slab and the free adsorbate.", "series": ["Core levels of the products of the adsorption of the halogens on fluorinated monoclinic HfO₂(-111), with 18.3 F per nm², changing the halogen", "Core levels of the products of the adsorption of fluorinating gases on fluorinated monoclinic HfO₂(-111), with 18.3 F per nm², changing the gas", "Core levels of the products of the adsorption of F2 on fluorinated crystalline oxides, changing the oxide", "Core levels of the products of the adsorption of F2 on monoclinic HfO₂(-111), changing how the surface is ended"], "slab": "The slab was cut from the bulk crystal, with 3 trilayers, of which the lowest is held. Some of the top layer's O were each exchanged for two F, at places that were sought with the learned potential PET-MAD and ranked in r²SCAN+rVV10. That layer is an oxyfluoride, with about a quarter of the F below the surface. Its back has the same ending, which is held too. Here its cell has 50 F, 36 Hf and 48 O in all, on 1.31 nm², which makes 0.76 of the added species per nm². The clean face is metastable, as a rearranged form of a slab of 132 atoms lies about 2.0 eV lower in r²SCAN+rVV10.", "definition": "A binding energy is the energy that takes one electron out of that atom's core shell, with the other electrons relaxed and the nuclei held, as in the main line of an X-ray photoelectron spectrum (XPS). It counts from the clean face's vacuum level, with the substrate's own lines held where they are on the clean face, as spectra are aligned in practice. A measured spectrum counts from the sample's Fermi level, and so lies several eV lower, so it's the distances between the lines here, the substrate's included, that compare with one. A shift is this line less the other, so that a positive one is a higher binding energy. Its initial-state part is the change in the depth of the shell's Kohn–Sham level without a hole, and its final-state part is the rest, which is negative where the hole is better screened. Satellites, multiplets and vibrations are left out.", "method": "Plane-wave PAW DFT in VASP 6.6.1, in r²SCAN, HSE06 and PBEsol, all on that one structure, with a cutoff of 450 eV, real-space projectors, Gaussian smearing of 0.05 eV, the Γ point, and the Coulomb kernel cut off across the vacuum. The PAW files are F, Hf_sv_GW and O. Each energy is the difference of two self-consistent total energies, with and without the hole (ΔSCF). The hole is spherical and has no spin, and the rest of the core is frozen. The runs have no spin. The electron leaves the slab. Our own classical correction turns the thin slab, with a hole in every cell, into a thick solid with one hole. It treats the hole as a charge in a layered dielectric (after Komsa and Pasquarello, Phys. Rev. Lett. 110, 095505, 2013), whose permittivity is the slab's own answer to a field in r²SCAN. With a hole the bands' fillings are held, with few or no empty bands, so VASP's warnings of too few bands and of their order are expected. The energy is minimised until a step gains under 3 meV, or for at most 16 steps (twice, if those still gain over 30), in PBEsol from the ground state's orbitals, and then in each other functional from the last one's. That aims at the state which grows out of the ground state, though where the hole pulls an empty level down, electrons can drift into it. Charges are Bader's, from critic2, and count the hole's own. They're only a rough guide to a shift, since a hole makes its atom's basin swell, and the border between two atoms of one element moves easily. So a species' gain of Bader electrons overstates what the hole draws from the slab, most of all where its atom is bonded to the surface. A bond here is a distance within about 0.4 Å of the sum of two covalent radii.", "scale": "The calculation gives only differences, so each functional is made to match one measured line of each element, which no shift depends on: F 1s at 694.31 eV in HF gas (as given by Beach, 1985); Hf 4f7/2 at 14.2 eV from the Fermi level in hafnium (as given by the X-Ray Data Booklet), with HSE06 made to match r²SCAN on HfCl4 gas instead; O 1s at 539.9 eV in H2O gas (as given by Ozaki et al., 2016). ", "known_errors": "Our lab check was on OH, water and small molecules on oxides, half of them on TiO₂. r²SCAN missed 14 measured shifts between two lines of one element in one sample by 0.30 eV on average, or 11% of their mean size (HSE06 by 0.31 eV and PBEsol by 0.29 eV), and by 1.1 at most, and had the right sign in 14 of the 14 of 0.2 eV or more. It missed 4 distances between lines of unlike elements by 0.34 eV on average, or 0.16% (HSE06 by 0.26 eV and PBEsol by 0.53 eV), and by 0.5 at most. That met our own marks. It had no case like this one, with such a species on this sort of substrate, so these values' errors may be larger. A transition metal's own line in a compound is less sure: r²SCAN missed 6 measured shifts of Ti, Cr, Fe and Co between gases by 0.45 eV on average, or 18% (HSE06 by 0.30 eV). The scale of Hf is set in a metallic crystal, and carries over to other materials less well. On such scales r²SCAN's binding energies of gases were off from measurements by -0.1 to +0.1 eV for Sn, -1.2 to -0.3 eV for Ti, -1.1 to -0.3 eV for Cr, +0.3 to +0.4 eV for Fe and +0.2 to +0.9 eV for Co (at most 0.3%), and no other element was tested. A distance between such a line and another element's has that error too, and shifts between like compounds should be surer. On the molecules by which we chose the PAW files, r²SCAN's shifts differed on average from those of all-electron PySCF, whose whole core relaxes, by 0.03 eV for F (3%; 8 molecules; 0.01 eV in the final-state part alone), 0.04 eV for Hf (2%; 3 molecules; 0.25 eV in the final-state part alone) and 0.03 eV for O (2%; 8 molecules; 0.05 eV in the final-state part alone). In tests on a few insulators and semiconductors, a line moved by 0.03 eV on average and 0.16 at most with the holes twice as far apart, at the same coverage (21 holes, in PBEsol); by 0.03 eV on average and 0.10 at most with a thicker slab (9 holes, in PBEsol); by 0.01 eV on average and 0.08 at most with a finer k-mesh (15 holes, in PBEsol); by 0.03 eV on average and 0.13 at most with a cutoff of 600 eV and exact projectors (9 holes, in r²SCAN). Between our thin slabs of one compound, the distance of the substrate's own lines from each other varies by up to about 0.4 eV (0.7 in SrTiO₃). No shift of a surface species from a free molecule was checked against measurements, and such a one also has the error of the face's vacuum level. The lines are for this coverage, and include the field of the species in the other cells. In three PBEsol tests outside metals, a quarter of the coverage moved a line by 0.14 to 0.37 eV, or 14 to 27% of the species' change to the vacuum level. A line also depends on its structure: bonds 0.02 Å shorter moved one molecule's Hf 4f by 0.22 eV.", "not_calculated": "The lines of 2 further sorts of atom in or beside the species.", "substrate": {"about": "Its own lines are of a hole on one atom near the clean slab's middle, which is only 5 Å under its outermost atoms, moved by their initial-state shifts to the mean of that element's atoms there.", "binding_energy_eV": {"Hf 4f7/2": {"r²SCAN": 23.8, "HSE06": 23.9, "PBEsol": 23.3}, "O 1s": {"r²SCAN": 537.84, "HSE06": 537.95, "PBEsol": 537.83}}, "standard_deviation_of_those_atoms'_levels_in_r²SCAN_eV": {"Hf": 0.08, "O": 0.21}, "electronic_permittivity_in_the_slab's_middle_in_r²SCAN": 4.3, "change_of_the_vacuum_level_from_the_clean_face's_in_r²SCAN_eV": -0.61}, "lines": [{"line": "F 1s", "atom": "F1", "which_is": "F, bonded to 2 Hf of the surface", "atoms_like_it_with_itself": 1, "bond_lengths_ang": {"surface Hf": [2.11, 2.14]}, "height_over_the_clean_face's_outermost_heavy_atom_ang": -0.8, "binding_energy_eV": {"r²SCAN": 692.68, "HSE06": 692.73, "PBEsol": 692.52}, "shifts": [{"from": "free F2's F bonded to F", "eV": {"r²SCAN": -4.06, "HSE06": -4.01, "PBEsol": -4.32}, "initial-state_part_in_r²SCAN_eV": -1.11, "final-state_part_in_r²SCAN_eV": -2.95}], "in_r²SCAN": {"bader_charge_without_and_with_the_hole_e": [-0.72, 0.0], "species'_gain_of_bader_electrons_with_the_hole": 0.3, "correction_for_the_hole's_images_already_included_eV": 2.39}}, {"line": "F 1s", "atom": "F2", "which_is": "F, bonded to Hf of the surface", "atoms_like_it_with_itself": 1, "bond_lengths_ang": {"surface Hf": [1.89]}, "height_over_the_clean_face's_outermost_heavy_atom_ang": -0.1, "binding_energy_eV": {"r²SCAN": 692.43, "HSE06": 692.46, "PBEsol": 692.28}, "shifts": [{"from": "free F2's F bonded to F", "eV": {"r²SCAN": -4.32, "HSE06": -4.27, "PBEsol": -4.56}, "initial-state_part_in_r²SCAN_eV": -1.63, "final-state_part_in_r²SCAN_eV": -2.69}], "in_r²SCAN": {"bader_charge_without_and_with_the_hole_e": [-0.68, 0.04], "species'_gain_of_bader_electrons_with_the_hole": 0.3, "correction_for_the_hole's_images_already_included_eV": 2.57}}, {"line": "Hf 4f7/2", "atom": "Hf3", "which_is": "surface Hf bonded to 3 O and 4 F, and to F of the species", "atoms_like_it_with_itself": 1, "bond_lengths_ang": {"O": [2.01, 2.11, 2.13], "F": [2.11, 2.12, 2.18, 2.38], "species F": [2.11]}, "height_over_the_clean_face's_outermost_heavy_atom_ang": -2.2, "binding_energy_eV": {"r²SCAN": 25.03, "HSE06": 25.2, "PBEsol": 24.45}, "shifts": [{"from": "the substrate's own line", "eV": {"r²SCAN": 1.23, "HSE06": 1.3, "PBEsol": 1.15}, "initial-state_part_in_r²SCAN_eV": 0.97, "final-state_part_in_r²SCAN_eV": 0.26}], "in_r²SCAN": {"bader_charge_without_and_with_the_hole_e": [2.75, 2.92], "correction_for_the_hole's_images_already_included_eV": 2.25}}, {"line": "O 1s", "atom": "O4", "which_is": "surface O bonded to 3 Hf", "atoms_like_it_with_itself": 3, "bond_lengths_ang": {"Hf": [2.05, 2.07, 2.11]}, "height_over_the_clean_face's_outermost_heavy_atom_ang": -4.6, "binding_energy_eV": {"r²SCAN": 537.39, "HSE06": 537.5, "PBEsol": 537.39}, "shifts": [{"from": "the substrate's own line", "eV": {"r²SCAN": -0.45, "HSE06": -0.44, "PBEsol": -0.44}, "initial-state_part_in_r²SCAN_eV": -0.33, "final-state_part_in_r²SCAN_eV": -0.12}], "in_r²SCAN": {"bader_charge_without_and_with_the_hole_e": [-1.27, -0.77], "range_of_the_like_atoms'_initial-state_shifts_from_this_one_eV": [-0.02, 0.28], "correction_for_the_hole's_images_already_included_eV": 2.13}}, {"line": "F 1s", "atom": "F5", "which_is": "surface F bonded to 2 Hf", "atoms_like_it_with_itself": 2, "bond_lengths_ang": {"Hf": [2.08, 2.16]}, "height_over_the_clean_face's_outermost_heavy_atom_ang": 0.1, "binding_energy_eV": {"r²SCAN": 693.33, "HSE06": 693.41, "PBEsol": 693.13}, "in_r²SCAN": {"bader_charge_without_and_with_the_hole_e": [-0.73, 0.02], "range_of_the_like_atoms'_initial-state_shifts_from_this_one_eV": [0.0, 0.22], "correction_for_the_hole's_images_already_included_eV": 2.55}}, {"line": "Hf 4f7/2", "atom": "Hf6", "which_is": "surface Hf bonded to 5 F, and to F of the species", "atoms_like_it_with_itself": 1, "bond_lengths_ang": {"F": [1.86, 2.06, 2.08, 2.08, 2.31], "species F": [1.89]}, "height_over_the_clean_face's_outermost_heavy_atom_ang": 0.1, "binding_energy_eV": {"r²SCAN": 25.92, "HSE06": 26.09, "PBEsol": 25.33}, "shifts": [{"from": "the substrate's own line", "eV": {"r²SCAN": 2.12, "HSE06": 2.19, "PBEsol": 2.03}, "initial-state_part_in_r²SCAN_eV": 0.94, "final-state_part_in_r²SCAN_eV": 1.18}], "in_r²SCAN": {"bader_charge_without_and_with_the_hole_e": [2.79, 3.06], "correction_for_the_hole's_images_already_included_eV": 2.6}}], "agreement_of_the_functionals": {"shifts_whose_sign_they_agree_on": 5, "shifts_whose_sign_they_disagree_on": 0, "their_mean_span": "0.19 eV, or 8% of the shifts' mean size"}, "clean_face's_top_atoms'_binding_energies_in_r²SCAN_eV": ["F bonded to Hf, 0.0 Å deep: 690.96", "Hf bonded to 5 F and 3 O, 1.8 Å deep: 24.59", "O bonded to 3 Hf, 1.9 Å deep: 538.40", "F bonded to 2 Hf, 0.9 Å deep: 692.22", "F bonded to 3 Hf, 1.4 Å deep: 693.89", "Hf bonded to 5 F and 4 O, 2.1 Å deep: 25.17", "Hf bonded to 3 O and 4 F, 2.2 Å deep: 24.73", "Hf bonded to 3 F and 4 O, 2.7 Å deep: 24.60"], "structure": {"about": "In Å, with z along the outward normal. The atoms with lines are numbered, and the rest of the species and the slab's nearest atoms follow.", "cell_ang": [[11.87, 0.0, 0.0], [-4.945, 11.033, 0.0], [0.0, 0.0, 23.0]], "atoms": ["F1 0.00 0.00 0.00", "F2 -2.16 -1.10 0.68", "Hf3 0.37 -1.53 -1.41", "O4 -2.48 0.75 -3.87", "F5 -4.89 -0.74 0.85", "Hf6 -3.20 0.47 0.86", "F -3.10 0.81 2.69", "O 0.41 -1.95 -3.38", "Hf -4.22 0.80 -4.97", "F -1.75 1.72 0.09", "Hf -1.23 2.28 -4.48", "F -4.51 2.03 0.47", "Hf -1.37 -1.00 -4.25", "O -1.60 -1.29 -2.12", "F -0.81 -3.09 -0.62", "F 1.70 -2.13 0.13", "O 0.63 0.46 -2.12", "Hf 0.31 1.99 -0.70", "Hf -5.51 -1.57 -1.05", "F 2.49 -1.30 -1.88", "F -4.13 0.20 -1.24", "F 1.41 -3.65 -1.63", "O -0.10 0.54 -4.62", "O -3.15 -0.99 -5.58", "F -3.86 -2.73 -0.31", "O -3.28 2.79 -5.23", "F -6.52 0.66 -0.58", "F 2.39 1.11 -0.45", "F 0.68 2.55 1.07", "F -7.53 -1.52 0.00"]}, "run_times": ["the ground state of a slab in VASP, in PBEsol and then r²SCAN and then HSE06, with its answer to a field (134 atoms): 6,234 s on 16 vCPUs (AMD EPYC).", "a core hole of a slab in VASP, in PBEsol and then r²SCAN and then HSE06, 6 runs (134 atoms): 2,004 to 3,537 s each on 16 vCPUs (AMD EPYC, Intel Xeon)."]}